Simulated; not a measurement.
{"formula": "AgCoRhF6", "space_group": "P312", "property": "effective masses", "method": {"name": "r²SCAN+U without spin–orbit coupling or phonons, as the bare bands' conductivity masses, averaged over each edge's carriers at 300 K", "program": "The DFT code and BoltzTraP2 26.3.1"}, "notes": ["A carrier's mass is the harmonic mean over directions.", "The distance to the next band is the least at one k-point, among the states within 0.1 eV of the edge.", "A density-of-states mass is that of one band with both spins which would hold as many carriers.", "The moments are held in their order, which a real crystal may have lost at 300 K. Another order, even of nearly the same energy, can halve or double a heavy mass.", "These masses can depend strongly on the U, and with the same U two codes differed by a quarter in one of our tests. Real carriers in such a crystal may hop as small polarons, which are left out.", "Coordinates of k are in the reciprocal axes of the conventional cell.", "The remaining notes are on the crystal's structure and ground state.", "In our tests on five chlorides and bromides, the gap in r²SCAN with a U was up to 1.5 eV too narrow. We have tested no fluoride, whose gap may be several eV too narrow.", "r²SCAN+U can choose the wrong magnetic order, or give one to a crystal that really has none."], "caution": "Some of these results are doubtful; see the notes after them.", "structure": {"cell": {"a": 5.348, "c": 5.122}, "sites": [["Ag", "1a", 0, 0, 0], ["Co", "1d", "1/3", "2/3", 0.5], ["Rh", "1f", "2/3", "1/3", 0.5], ["F", "6l", 0.3605, 0.0088, 0.7062]], "relaxed_in": "r²SCAN+U (U = 2.3 eV on Co)", "starting_structure": "a calculated one from the Alexandria database"}, "values": {"electron_mass_mₑ": 3.7, "electron_masses_by_direction_mₑ": {"in the ab plane": 4.7, "along c": 2.6}, "electron_density_of_states_mass_mₑ": 8.0, "effective_density_of_conduction_states_at_300_K_per_cm3": 5.7e+20, "conduction_bottom_at": "L", "distance_to_the_next_conduction_band_of_its_spin_eV": 0.03, "distance_to_the_conduction_bottom_of_the_other_spin_eV": 0.01, "hole_mass_mₑ": 4.5, "hole_masses_by_direction_mₑ": {"in the ab plane": 7.3, "along c": 2.6}, "hole_density_of_states_mass_mₑ": 4.9, "effective_density_of_valence_states_at_300_K_per_cm3": 2.7e+20, "valence_top_at": "near k = (0, 0, 0.2)", "distance_to_the_next_valence_band_of_its_spin_eV": 0.0, "distance_to_the_valence_top_of_the_other_spin_eV": 0.08}, "ground_state": {"method": "r²SCAN+U", "program": "dft", "energy_above_hull_meV_per_atom": 24, "magnetic_order": "ferromagnetic", "kind_of_order_is_decided_in_this_method": false}, "notes_on_the_results": {"notes": ["HSE06 puts the valence top at L, so the holes' masses may differ from these.", "The gap of these bands, 2.12 eV, is well under HSE06's, 3.75, but HSE06 can overstate the gaps of such compounds, so either may be the nearer.", "The remaining notes are on the crystal's structure and ground state.", "The magnetic order is undecided, since the lowest states are too close to rank with confidence."], "on_the_method": {"known_error": "We have no test on magnets or on bands as narrow as its electrons' and holes', whose masses depend strongly on the functional and the U, and whose real carriers often hop as small polarons."}}, "run_times": {"this_property": ["r²SCAN+U single point with band energies, 5 runs (9 atoms, 384 k-points, spin-polarised): from 17 s (bands at 65 k-points) to 52 s (bands at 320 k-points) on 16 vCPUs (AMD EPYC), summing to 2.4 min.", "r²SCAN+U single point with band energies, 2 runs (9 atoms, 384 k-points, spin-polarised): 32 s (bands at 1 k-point) and 41 s (bands at 26 k-points) on 4 vCPUs (AMD EPYC).", "BoltzTraP2, band interpolation and Boltzmann transport (9 atoms, 11 bands, 460 irreducible k-points): 60 s on 4 vCPUs (AMD EPYC).", "Together these used 46 vCPU-minutes."]}}